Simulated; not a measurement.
{"formula": "MnSb3(PO4)6", "space_group": "P1", "property": "band gap", "method": {"name": "HSE06, without phonons or spin–orbit coupling, but for the values that name the coupling", "program": "dft", "known_error": "In our tests on 44 magnetic insulators of 3d metals, HSE06 missed the measured gap, mostly an edge of absorption, by 0.7 eV on average, and was usually too wide."}, "notes": ["Excitations within a partly filled d shell can absorb light far below this gap.", "That is with the moments along c, and is only an estimate, since a magnet's band edges may be other states in the two methods.", "Coordinates of k are in the reciprocal axes of the conventional cell.", "The remaining notes are on the crystal's structure and ground state.", "r²SCAN+U can choose the wrong magnetic order, or give one to a crystal that really has none.", "With a U, an order of the d orbitals can distort a crystal far more than it really does."], "caution": "The crystal's structure or ground state is in some doubt; see the notes after the results.", "structure": {"cell": {"a": 8.253, "b": 8.299, "c": 8.8, "alpha": 62.09, "beta": 89.97, "gamma": 60.62}, "sites": [["Mn", "1a", 0, 0, 0], ["Sb", "1a", 0.2098, 0.5802, 0.6294], ["Sb", "1a", 0.4932, 0.0098, 0.4859], ["Sb", "1a", 0.7017, 0.5938, 0.1119], ["P", "1a", 0.0991, 0.0843, 0.2974], ["P", "1a", 0.3153, 0.0802, 0.8133], ["P", "1a", 0.386, 0.5055, 0.3069], ["P", "1a", 0.5989, 0.514, 0.8068], ["P", "1a", 0.8166, 0.8005, 0.3028], ["P", "1a", 0.8922, 0.7933, 0.813], ["O", "1a", 0.0935, 0.672, 0.7904], ["O", "1a", 0.1304, 0.0386, 0.1496], ["O", "1a", 0.1377, 0.885, 0.4779], ["O", "1a", 0.1757, 0.0106, 0.8551], ["O", "1a", 0.195, 0.6576, 0.1671], ["O", "1a", 0.2357, 0.3023, 0.7931], ["O", "1a", 0.2398, 0.147, 0.3253], ["O", "1a", 0.3453, 0.1109, 0.6306], ["O", "1a", 0.3734, 0.479, 0.4925], ["O", "1a", 0.4565, 0.448, 0.7944], ["O", "1a", 0.4884, 0.2739, 0.3373], ["O", "1a", 0.5164, 0.917, 0.9602], ["O", "1a", 0.5233, 0.7293, 0.6225], ["O", "1a", 0.5355, 0.5711, 0.2669], ["O", "1a", 0.559, 0.5715, 0.954], ["O", "1a", 0.6146, 0.9125, 0.3289], ["O", "1a", 0.7393, 0.904, 0.637], ["O", "1a", 0.8039, 0.3441, 0.8451], ["O", "1a", 0.8349, 0.6287, 0.2656], ["O", "1a", 0.836, 0.9745, 0.1562], ["O", "1a", 0.8671, 0.9613, 0.8509], ["O", "1a", 0.8787, 0.6087, 0.9656], ["O", "1a", 0.8901, 0.2734, 0.2588], ["O", "1a", 0.9721, 0.6595, 0.4864]], "relaxed_in": "r²SCAN+U (U = 1.7 eV on Mn)", "starting_structure": "a calculated one from the Materials Project"}, "values": {"band_gap_eV": 3.17, "gap_type": "direct", "valence_top_at": "zone-boundary point k = (0.5, 0, −0.5)", "conduction_bottom_at": "zone-boundary point k = (0.5, 0, −0.5)", "least_direct_gap_eV": 3.17, "band_gap_with_spin_orbit_eV": 3.17, "sizes_of_the_largest_moments_within_atomic_spheres_μB": {"Mn": 3.36}}, "ground_state": {"method": "r²SCAN+U", "program": "dft", "energy_above_hull_meV_per_atom": 0, "band_gap_eV": 1.49, "band_gap_with_spin_orbit_eV": 1.49, "magnetic_order": "ferromagnetic", "kind_of_order_is_decided_in_this_method": false}, "notes_on_the_results": {"notes": ["Both edges belong to the majority spin.", "The valence bands are as high at Γ, to within 0.01 eV.", "Spin–orbit coupling doesn't change the gap in r²SCAN+U on this structure, and so is taken not to change HSE06's.", "The remaining notes are on the crystal's structure and ground state.", "The crystal's relaxation began in space group R3 with 34 atoms in the primitive cell, and didn't keep that symmetry.", "The magnetic order is undecided, since the lowest states are too close to rank with confidence. The spins lie 8.3 Å or more apart and hardly couple, so they would be paramagnetic at all but the lowest temperatures."]}, "run_times": {"this_property": ["HSE06 single point with band energies (34 atoms, 3×3×3 k-mesh, bands at 8 k-points, spin-polarised): 1.7 min on 32 vCPUs (AMD EPYC)."]}}